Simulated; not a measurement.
{"formula": "Ti4VIr3", "space_group": "Pmmm", "property": "Bader charges", "method": {"name": "r²SCAN, with Bader's analysis of the density", "program": "our DFT code", "known_error": "In our tests on over 100 crystals, our DFT code's and VASP's mean charges of an element differed by 0.01 e in the median, and by about 0.3 e at most, in perchlorates, where our DFT code's match a calculation with all the electrons."}, "notes": ["Sites are numbered by element in the order of the structure's list, and are given only where an element's atoms differ by 0.05 e or more.", "A Bader charge is not an oxidation state: in a salt it's usually smaller, and in an alloy it also counts how the atoms share the space.", "Our own script averages the atoms' charges, and gives any maximum of the density on a bond between two like atoms of a non-metal or metalloid to those atoms.", "Electrons between the atoms, as in an electride, count as an atom's unless the density has a maximum there.", "The values leave out spin–orbit coupling.", "The remaining notes are on the crystal's structure and ground state.", "r²SCAN can give a metal moments that are too large, or that the real one lacks, and can choose the wrong order."], "caution": "The crystal's structure or ground state is in some doubt; see the notes after the results.", "values": {"mean_charges_e": {"Ti": 1.34, "V": -0.03, "Ir": -1.77}, "charges_of_unlike_sites_e": {"Ti1": 1.19, "Ti2": 1.57, "Ti3": 1.3, "Ir1": -1.52, "Ir2": -1.9}, "mean_basin_volumes_Å3": {"Ti": 9.6, "V": 13.9, "Ir": 21.8}}, "structure": {"cell": {"a": 3.084, "b": 4.386, "c": 8.708}, "sites": [["Ti", "1a", 0, 0, 0], ["Ti", "1c", 0, 0, 0.5], ["Ti", "2r", 0, 0.5, 0.2425], ["V", "1f", 0.5, 0.5, 0], ["Ir", "1h", 0.5, 0.5, 0.5], ["Ir", "2s", 0.5, 0, 0.2526]], "relaxed_in": "r²SCAN", "starting_structure": "a calculated one from the Alexandria database"}, "ground_state": {"method": "r²SCAN", "program": "our DFT code", "energy_above_hull_meV_per_atom": 42, "magnetic_order": "ferromagnetic", "kind_of_order_is_decided_in_this_method": false}, "notes_on_the_results": {"notes": ["The remaining notes are on the crystal's structure and ground state.", "Another structure of this formula, one built by analogy with a form of Ti₄MoIr₃, in space group I4/mmm, lies 37 meV per atom below the crystal.", "The magnetic order is undecided, since the lowest states are too close to rank with confidence."]}, "run_times": {"this_property": ["Our DFT code, r²SCAN single point with Bader charges (8 atoms, 704 k-points, spin-polarised): 42 s on 16 vCPUs (AMD EPYC)."]}}